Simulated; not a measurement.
{"formula": "Zr2Nb3Ru", "space_group": "P6_3/mmc", "property": "Mössbauer parameters", "of": {"nucleus": "99Ru"}, "method": {"name": "r²SCAN", "program": "dft", "known_error": "In our tests its isomer shifts missed 11 measured ones by 0.06 mm/s on average, of a range of 1.9."}, "notes": ["The parameters are for atoms at rest. Velocities are for the γ ray of 89.4 keV. The coupling is eQVzz, for the excited level's tabulated quadrupole moment Q of +231 mb (Stone, IAEA, INDC(NDS)-0833, 2021).", "The isomer shift is against Ru metal, from the density at the nucleus by a straight line that is fitted to the measured shifts of 11 sites. Four of those are complex ions, which we calculated in salts of our own choice. We haven't compared this nucleus's calculated couplings with measured ones."], "values": {"sites": {"Ru": {"isomer_shift_mm_per_s": 0.21, "quadrupole_coupling_mm_per_s": 0.58, "Vzz_1e21_V_per_m2": 7.48, "asymmetry": 0, "Vzz_axis": "along c"}}}, "structure": {"cell": {"a": 5.595, "c": 8.535}, "sites": [["Zr", "4f", "1/3", "2/3", 0.0598], ["Nb", "6h", 0.8325, 0.665, 0.25], ["Ru", "2a", 0, 0, 0]], "relaxed_in": "r²SCAN", "starting_structure": "a guess, made by putting other elements into another crystal's structure, and relaxing or resizing it with learned potentials"}, "ground_state": {"method": "r²SCAN", "program": "dft", "energy_above_hull_meV_per_atom": 26, "magnetic_order": "none"}, "notes_on_the_results": {"notes": ["By Löwdin's projections, Ru's d orbitals hold 7.30 electrons, and dxy + dx²−y² − (dxz + dyz)/2 − dz² is −0.06, with z along the axis of Vzz. These counts move charge from anions to cations, so they compare only between sites with like neighbours, and to about 0.03 electron. A positive imbalance makes Vzz more positive, but uneven p orbitals, which aren't counted, often outweigh it."]}, "run_times": {"this_property": ["r²SCAN single point with electric field gradients (12 atoms, 1,152 k-points): 9 s on 16 vCPUs (AMD EPYC).", "r²SCAN single point with electric field gradients (12 atoms, 486 k-points): 21 s on 4 vCPUs (AMD EPYC).", "r²SCAN single point (12 atoms, 486 k-points): 23 s on 4 vCPUs (AMD EPYC).", "Together these used 5.3 vCPU-minutes."]}}